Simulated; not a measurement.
{"formula": "SiO2", "space_group": "P2_1/c", "property": "Seebeck coefficient against doping and temperature", "of": {"carriers": "electrons"}, "method": {"name": "Boltzmann equation at a constant relaxation time, on HSE06's bands with spin–orbit coupling, as our own script fitted them to its levels and r²SCAN's", "program": "The DFT code and BoltzTraP2 26.3.1", "known_error": "In our only tests with gaps over 1 eV in r²SCAN, on three oxides and TiCoSb, whose gaps reach 2.2 eV, it fell short of all 14 measured coefficients, typically by a third."}, "notes": ["BoltzTraP2 interpolated the bands from 126 k-points that symmetry leaves distinct, and misses further points near the edges by about 1 meV.", "Each mass is that of one parabolic band with as many electrons and the same conductivity or Seebeck coefficient.", "The values without an axis are for grains of all orientations side by side. In so low a symmetry the axes are the conductivity's principal ones, which are found anew at each doping and temperature.", "While one sign of carrier conducts, the coefficient depends on how the relaxation time changes with energy, and not on its length. The second set of values has scattering in proportion to the density of states, which in doped crystals missed measurements by more, nearly always falling short, and sometimes had the wrong sign.", "The highest power factor is sought among the dopings of 10¹⁷ to 10²¹ per cm³ that give the coefficient the carriers' own sign, and leave the Fermi level within 0.5 eV of the gap.", "Doping only moves the Fermi level in the static crystal's bands, which is crude at 10²¹ per cm³. Phonon drag and polarons are left out, and whether the crystal can be so doped or so heated isn't calculated.", "The remaining notes are on the crystal's structure and ground state.", "The gap in r²SCAN is typically 20 to 30% too narrow, by our tests."], "caution": "Some of these results are doubtful; see the notes after them.", "values": {"net_doping_per_cm3": [1e+18, 1e+19, 1e+20, 1e+21], "seebeck_coefficient_microvolt_per_K": {"300 K": [-413, -221, -72, null], "600 K": [-502, -306, -130, null], "900 K": [-556, -358, -173, null]}, "seebeck_coefficient_with_scattering_by_density_of_states_microvolt_per_K": {"300 K": [-364, -178, -48, null], "600 K": [-455, -261, -95, null], "900 K": [-508, -311, -132, null]}, "seebeck_coefficient_by_axis_microvolt_per_K": {"best conducting": {"300 K": [-413, -221, -72, null], "600 K": [-502, -307, -130, null], "900 K": [-556, -359, -173, null]}, "second": {"300 K": [-412, -221, -72, null], "600 K": [-502, -306, -130, null], "900 K": [-556, -359, -174, null]}, "third": {"300 K": [-413, -221, -72, null], "600 K": [-502, -306, -130, null], "900 K": [-555, -358, -173, null]}}, "conductivity_over_relaxation_time_1e18_per_ohm_m_s": {"300 K": [0.052, 0.52, 5.1, null], "600 K": [0.051, 0.51, 5.0, null], "900 K": [0.05, 0.5, 5.0, null]}, "conductivity_over_relaxation_time_by_axis_1e18_per_ohm_m_s": {"best conducting": {"300 K": [0.053, 0.53, 5.2, null], "600 K": [0.052, 0.52, 5.1, null], "900 K": [0.051, 0.51, 5.0, null]}, "second": {"300 K": [0.052, 0.52, 5.1, null], "600 K": [0.051, 0.51, 5.0, null], "900 K": [0.05, 0.5, 5.0, null]}, "third": {"300 K": [0.052, 0.52, 5.0, null], "600 K": [0.051, 0.51, 5.0, null], "900 K": [0.05, 0.5, 4.9, null]}}, "fermi_level_above_the_conduction_band_bottom_eV": {"300 K": [-0.06, 0.01, 0.14, null], "600 K": [-0.17, -0.05, 0.13, null], "900 K": [-0.31, -0.12, 0.1, null]}, "conductivity_mass_in_electron_masses": {"300 K": [0.54, 0.54, 0.55, null], "600 K": [0.55, 0.55, 0.56, null], "900 K": [0.56, 0.56, 0.57, null]}, "seebeck_mass_in_electron_masses": {"300 K": [0.53, 0.53, 0.54, null], "600 K": [0.54, 0.54, 0.54, null], "900 K": [0.54, 0.54, 0.54, null]}, "highest_power_factor_over_relaxation_time_1e10_W_per_m_K2_s": {"300 K": 3.1, "600 K": 8.5, "900 K": 16}, "doping_at_that_power_factor_per_cm3": {"300 K": 4e+19, "600 K": 1e+20, "900 K": 2e+20}, "seebeck_coefficient_at_that_power_factor_microvolt_per_K": {"300 K": -129, "600 K": -130, "900 K": -131}, "gap_of_these_bands_eV": 7.5}, "structure": {"cell": {"a": 8.524, "b": 4.939, "c": 9.796, "beta": 124.09}, "sites": [["Si", "4e", 0.1241, 0.107, 0.2876], ["Si", "4e", 0.374, 0.2414, 0.6628], ["O", "4e", 0.057, 0.7041, 0.768], ["O", "4e", 0.1988, 0.1602, 0.1708], ["O", "4e", 0.2959, 0.164, 0.4754], ["O", "4e", 0.4723, 0.5197, 0.2796]], "relaxed_in": "r²SCAN", "starting_structure": "a calculated one from the Materials Project"}, "ground_state": {"method": "r²SCAN", "program": "dft", "energy_above_hull_meV_per_atom": 8, "magnetic_order": "none"}, "notes_on_the_results": {"notes": ["The bands are r²SCAN's, corrected by a fit to HSE06's own levels at 36 k-points. Near the edges the fit misses a point that is left out of it by about 1 meV, on average.", "The bands have a gap of 7.50 eV, against a gap of 6.33 eV in r²SCAN with spin–orbit coupling.", "Within 0.3 eV of their bottom, the conduction bands have minima at Γ (one valley).", "A null Seebeck coefficient at one doping is where the Fermi level would lie over 0.5 eV beyond the gap, which wasn't calculated.", "The remaining notes are on the crystal's structure and ground state.", "The crystal lies 8 meV per atom above another structure of this formula, a measured one (COD 9005017) in space group P3_221."]}, "run_times": {"this_property": ["r²SCAN+SOC single point with band energies, 4 runs (24 atoms, 32 k-points): from 12 s (bands at 6 k-points) to 46 s (bands at 66 k-points) on 16 vCPUs (AMD EPYC), summing to 1.8 min.", "Gaussian-process model of a hybrid's correction to the bands, 3 runs: 1 to 2 s each on 4 vCPUs (AMD EPYC), summing to 4 s.", "HSE06+SOC single point with band energies, 2 runs (24 atoms, 12 k-points, light settings): 1.8 min (bands at 12 k-points) and 2.4 min (bands at 18 k-points) on 16 vCPUs (AMD EPYC).", "BoltzTraP2, band interpolation and Boltzmann transport (24 atoms, 13 bands, 126 irreducible k-points): 4 s on 4 vCPUs (AMD EPYC).", "BoltzTraP2, band interpolation and search for valleys (24 atoms, 13 bands, 126 irreducible k-points): 2 s on 4 vCPUs (AMD EPYC).", "Together these used 97 vCPU-minutes."]}}